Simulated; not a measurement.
{"formula": "CsBa2Cr2F11", "space_group": "I4/mmm", "property": "lattice thermal conductivity", "of": {"temperature_K": 600}, "method": {"name": "the phonons' Boltzmann equation with three-phonon, four-phonon and isotope scattering but none by spins, and wave-like tunnelling between branches, on forces from r²SCAN+U", "program": "The DFT code, phono3py 4.13 and FourPhonon 1.3, with our own scripts for the force constants", "known_error": "In our tests near 300 K, some in PBEsol, crystals that were too anharmonic for this method or had imaginary modes came out at 0.3 to 4 times the measured value."}, "notes": ["The forces are those of the antiferromagnetic state that was calculated, at 0 K. Heat that the spins carry is left out, and so is their scattering of phonons. That scattering would lower the lattice's part, above all where the spins are disordered. In our test at 300 K, MnF₂, MnO and MnTe, and NiO and Fe₂O₃ with a U, came out at 0.7 to 1.4 times their measured conductivities, but Cr₂O₃ at 3.4 times.", "An element's sites are numbered in the order in which the structure lists them.", "Wavevectors q are in the reciprocal axes of the conventional cell.", "The remaining notes are on the crystal's structure and ground state.", "In our tests on five chlorides and bromides, the gap in r²SCAN with a U was up to 1.5 eV too narrow. We have tested no fluoride, whose gap may be several eV too narrow.", "r²SCAN+U can choose the wrong magnetic order, or give one to a crystal that really has none."], "caution": "Some of these results are doubtful; see the notes after them.", "structure": {"cell": {"a": 6.022, "c": 15.205}, "sites": [["Cs", "2a", 0, 0, 0], ["Ba", "4d", 0, 0.5, 0.25], ["Cr", "4e", 0, 0, 0.3736], ["F", "2b", 0, 0, 0.5], ["F", "4e", 0, 0, 0.2486], ["F", "16m", 0.2238, 0.2238, 0.3654]], "relaxed_in": "r²SCAN+U (U = 1 eV on Cr)", "starting_structure": "a measured one from the Crystallography Open Database"}, "values": {"conductivity_W_per_m_K": null}, "ground_state": {"method": "r²SCAN+U", "program": "dft", "energy_above_hull_meV_per_atom": 0, "magnetic_order": "antiferromagnetic"}, "notes_on_the_results": {"notes": ["The conductivity isn't settled, since at 600 K the calculated widths of its phonons are on average 21.8% of their frequencies, counting none as over 100%, and we trust this perturbation theory only up to 8%. Without four-phonon scattering, whose calculated rates are unsure once they are so high, the mean width would be 10.8%. The fitted force constants give no imaginary phonon.", "The solution itself came to 0.58 W/(m K), as a mean over directions. That and the figures below may be far off, and count as no values. In our tests, crystals that were too anharmonic mostly came out at 0.4 to 0.9 times their measured conductivities, but CuI at 4 times. The force constants were fitted to the forces in 68 randomly displaced supercells, with Born charges found by perturbation theory with PBEsol+U, on the crystal as relaxed in that, with a U of 2.8 eV on Cr.", "By direction, the solution came to 0.55 W/(m K) in the plane of a and b, and 0.63 along c.", "The heat capacity is 2.30 MJ/(m³ K). In displacements as large as classical thermal motion's, the cubic forces are 29% of the harmonic ones. The strongest bonds set that figure, which says little of a loosely held atom. Over all the modes, most of which carry little heat, the phonons' widths are on average 21.8% of their frequencies, and would be 10.8% without four-phonon scattering. Four-phonon collisions make 39% of the scattering of those that carry the heat.", "Half of the heat is carried by phonons below 48 cm⁻¹, and nine tenths below 486, in a spectrum that reaches 642 and whose widest gap runs from 354 to 437. Half is carried by free paths of over 0.80 nm, in modes that hold 1.9% of the heat capacity. Half is carried by phonons that are faster than 1.7 km/s, and half by those that live longer than 0.52 ps. These medians follow whichever modes still carry the heat, so more scattering can raise them.", "By frequency, in steps of 100 cm⁻¹ from zero, the shares of the heat are 69, 12, 6, 1, 3 and 8%, with 1% above 600. By branch, counted from the lowest at each wavevector, the first 6 carry 14, 20, 16, 3, 6 and 4%, and the other 42 together 38%.", "These are the 8 modes with the largest shares of the heat on this mesh of 486 wavevectors, each with its number of equivalent wavevectors, its frequency, speed and lifetime, and their joint share: branch 2 at q = (1/9, 0, 0), ×4, 15 cm⁻¹, 2.3 km/s, 11 ps, 7.5%; branch 3 at q = (1/9, 0, 0), ×4, 21 cm⁻¹, 3.4 km/s, 4.5 ps, 6.3%; branch 3 at q = (1/9, 1/9, 0), ×4, 33 cm⁻¹, 3.5 km/s, 1.6 ps, 2.2%; branch 1 at q = (1/9, 0, 0), ×4, 13 cm⁻¹, 2.1 km/s, 3.5 ps, 1.8%; branch 1 at q = (2/9, 1/9, 0), ×8, 26 cm⁻¹, 2.1 km/s, 2.1 ps, 1.6%; branch 2 at q = (2/9, 1/9, 1/3), ×16, 31 cm⁻¹, 1.9 km/s, 1.3 ps, 1.6%; branch 2 at q = (1/9, 0, 1/3), ×8, 21 cm⁻¹, 2.1 km/s, 1.5 ps, 1.6%; branch 3 at q = (1/9, 1/9, 1/3), ×8, 45 cm⁻¹, 3.6 km/s, 0.58 ps, 1.6%. The modes nearest Γ also stand for the longer waves that the mesh misses, so their shares, and those of the lowest frequencies, depend on the mesh. The four-phonon rates are sampled at random, so the lifetime and share of a mode that is scattered mostly that way can be far off.", "It would be 31% higher without four-phonon scattering, the same with one isotope of each element, and the same by relaxation times, which treat every collision as resisting the flow. Tunnelling between modes gives 70% of it, or 0.41 W/(m K), which is left out of the shares of the heat above. Our own correction for the longest sound waves, which phono3py's mesh samples poorly, gives 3% of the conductivity. In grains of 100 nm, whose walls scatter every phonon, it is 0.57 W/(m K), or 98% as much. That includes 0.41 W/(m K) of tunnelling, which was calculated again with the walls' scattering added to the modes' widths. Of the heat in those grains, tunnelling aside, half is carried below 52 cm⁻¹ and nine tenths below 491, and the lowest three branches carry 48%. With tunnelling, the conductivity within such a grain is 0.54 W/(m K) along a, 0.54 along b and 0.63 along c. Tunnelling isn't calculated again for the mean values without four-phonon scattering and with one isotope of each element, but is held at 0.41 W/(m K).", "By the fitted force constants, the lowest optical mode at Γ is 53 cm⁻¹, moving the atoms mostly perpendicular to c, with 77% of its kinetic energy on Cs and 14% on Ba; and the lowest mode of the waves that double the cell, at the zone-boundary point q = (0, 0, 1), is 14 cm⁻¹, with 63% of its kinetic energy on F (28% on F3 and 18% on F1), 21% on Ba and 15% on Cs. Under 40 cm⁻¹ the fit can be off by tens of cm⁻¹, and can hide a weak instability. A mode can be low because its atoms are heavy, so these shares needn't show which atom is held most loosely.", "At 600 K its phonons are strongly damped. Heat then also shifts their frequencies, which is left out, and can change the value by a third or more.", "In its harmonic spectrum, by frozen waves, a mode at Γ or on the zone's boundary is too soft, beside the calculation's noise, to be sure of its frequency or that it's real."]}, "run_times": {"this_property": ["Drawing of randomly displaced supercells: 2 s on 4 vCPUs (Intel Xeon).", "r²SCAN+U single point, 72 runs (spin-polarised): from 10 s (64 atoms, 2 k-points) to 45 s (80 atoms, 4 k-points) on 16 vCPUs (AMD EPYC), summing to 24 min.", "PBEsol+U single point, 2 runs (16 atoms, spin-polarised): 17 s (32 k-points) and 33 s (147 k-points) on 4 vCPUs (AMD EPYC).", "PBEsol+U relaxation (16 atoms, 32 k-points, spin-polarised, 6 steps): 30 s on 4 vCPUs (AMD EPYC).", "PBEsol+U single point with band energies (16 atoms, 147 k-points, bands at 41 k-points, spin-polarised): 24 s on 16 vCPUs (AMD EPYC).", "PBEsol+U single point with band energies (16 atoms, 147 k-points, bands at 15 k-points, spin-polarised): 46 s on 4 vCPUs (AMD EPYC).", "PBEsol+U DFPT permittivity and Born charges with their ground state (16 atoms, 32 k-points, spin-polarised): 62 s on 16 vCPUs (AMD EPYC).", "phono3py and FourPhonon, phonon Boltzmann transport with three-phonon scattering and randomly sampled four-phonon processes, after a fit of force constants to given forces (16 atoms, 486 three-phonon q-points): 6.3 min on 16 vCPUs (AMD EPYC).", "Together these used 8.7 vCPU-hours."]}}